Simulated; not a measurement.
{"formula": "Sc3NiAl3Ge2", "space_group": "P-62m", "property": "surface energy and work function", "of": {"face": "(1 0 -1 0)", "termination": "Sc, with Ge at 0.41 Å beneath it as cut"}, "method": {"name": "r²SCAN on a slab", "program": "dft", "known_error": "In our r²SCAN tests, work functions were 0.2 eV too low on average and up to 0.7 (37 faces of 16 crystals), and five elements' mean surface energies within 21% of measurement; compounds' are untested."}, "notes": ["The surface stress is rough: in our test on one face of a metal, it went from 0.8 to 1.9 N/m with the mesh and the thickness.", "The cut breaks 15.2 Sc–Al (3.12 Å), 15.2 Sc–Ge (2.83 Å), 15.2 Sc–Sc (3.50 Å) and 7.6 Al–Ge (2.61 Å) bonds per nm², for the two new faces together.", "The slab is bare and stoichiometric. A learned potential (PET-OMat) chose its cut and starting positions, from which r²SCAN relaxed it. A reconstruction may have been missed, and no other thickness was tried."], "structure": {"cell": {"a": 6.646, "c": 3.962}, "sites": [["Sc", "3f", 0.4048, 0, 0], ["Ni", "1a", 0, 0, 0], ["Al", "3g", 0.7669, 0, 0.5], ["Ge", "2d", "1/3", "2/3", 0.5]], "relaxed_in": "r²SCAN", "starting_structure": "a calculated one from the Open Quantum Materials Database", "slab": {"atoms": 27, "thickness_A": 17.3, "surface_cell": {"a": 3.96, "b": 6.65, "gamma": 90.0}}}, "values": {"surface_energy_J_per_m2": 1.25, "work_function_eV": 3.45, "tensile_surface_stress_averaged_over_directions_N_per_m": 1.5, "outer_atoms_move_out_from_slab_middle_A": {"Sc": -0.13}}, "ground_state": {"method": "r²SCAN", "program": "dft", "energy_above_hull_meV_per_atom": 0, "magnetic_order": "none"}, "run_times": {"this_property": ["The learned potential PET-OMat, first guess at the structure, which DFT may not use (9 atoms): 7 s on 4 vCPUs (AMD EPYC).", "The learned potential PET-OMat, screening and relaxations of candidate slabs, 3 runs (at most 112 atoms): from 31 s (1 face) to 3.4 min (11 faces) on 16 vCPUs (AMD EPYC), summing to 5.1 min.", "r²SCAN relaxation in a fixed cell, 3 runs (cell with vacuum): from 22 s (27 atoms, 36 k-points, 4 steps) to 49 s (36 atoms, 40 k-points, 5 steps) on 16 vCPUs (AMD EPYC), summing to 1.8 min.", "r²SCAN single point, 3 runs (cell with vacuum): from 22 s (27 atoms, 81 k-points) to 36 s (36 atoms, 70 k-points) on 16 vCPUs (AMD EPYC), summing to 89 s.", "r²SCAN single point, 3 runs (9 atoms): from 25 s (1,377 k-points) to 1.8 min (1,400 k-points) on 4 vCPUs, summing to 3.6 min.", "Together these used 2.5 vCPU-hours.", "These runs were for 3 cuts of its faces together."]}}